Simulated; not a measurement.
{"material": "amorphous Zr₆₆Ta₃₄", "nominal_atomic_percent": {"Ta": 34.0, "Zr": 66.0}, "how_its_cells_were_made": "The learned potential PET-MAD-S 1.6 cooled 6 melts of about 100 atoms (starting temperature 2200 to 2600 K) at 19 to 52 K/ps, with its pressure corrected to DFT's, to 45% of their starting temperature, and then to 300 K in a few ps. VASP, in r²SCAN at one k-point, without spin, then relaxed each glass's atoms and volume at 0 K. So fast a quench leaves more disorder than a real glass has, and the composition may really crystallise or unmix.", "cell": "Number 3 of 5. One cell's values scatter about the glass's.", "atoms_in_the_cell": {"Ta": 34, "Zr": 66}, "structure": {"method": "A learned potential's quench, relaxed in r²SCAN by VASP.", "cubic_cell_side_angstrom": 12.924, "positions_angstrom": {"Ta": [[3.19, 4.19, 5.83], [10.8, 9.02, 1.21], [1.24, 2.19, 6.46], [1.82, 0.33, 12.1], [9.9, 0.73, 12.59], [8.55, 9.75, 9.62], [4.83, 12.63, 2.55], [11.58, 2.84, 5.59], [7.57, 7.28, 4.51], [0.36, 11.6, 10.27], [0.89, 10.06, 5.84], [10.4, 11.79, 10.54], [10.38, 5.97, 4.98], [9.13, 10.99, 0.18], [11.01, 10.91, 5.76], [4.69, 6.8, 4.81], [1.55, 12.88, 2.02], [5.65, 9.95, 10.72], [8.02, 10.29, 5.22], [5.5, 2.53, 1.4], [1.0, 2.56, 3.7], [12.8, 1.78, 0.95], [9.43, 1.48, 9.94], [10.18, 8.65, 4.05], [8.08, 9.14, 2.3], [12.41, 5.44, 10.66], [7.44, 2.36, 11.72], [4.53, 5.28, 10.27], [7.49, 11.77, 3.01], [1.54, 1.24, 9.31], [5.97, 12.4, 5.3], [6.94, 1.63, 3.56], [12.21, 1.13, 11.04], [6.24, 8.25, 6.69]], "Zr": [[6.08, 4.45, 3.74], [11.52, 0.44, 7.93], [9.16, 6.36, 2.25], [12.43, 0.18, 4.41], [5.96, 6.95, 1.99], [9.25, 8.36, 6.92], [12.27, 11.66, 0.25], [4.09, 4.92, 0.33], [2.96, 7.44, 1.37], [6.28, 0.9, 8.95], [6.94, 7.12, 9.48], [2.19, 8.2, 4.03], [11.0, 6.46, 12.77], [8.29, 3.53, 1.41], [11.51, 10.13, 8.3], [8.09, 5.52, 6.96], [0.53, 8.57, 0.41], [1.05, 12.25, 7.2], [6.81, 3.74, 9.23], [5.13, 5.49, 7.38], [2.95, 10.43, 1.77], [3.84, 9.99, 6.21], [2.76, 10.1, 11.76], [0.81, 4.93, 0.96], [4.09, 8.01, 9.12], [12.27, 7.87, 5.95], [7.09, 5.28, 12.21], [0.5, 5.05, 5.41], [8.95, 3.61, 4.41], [11.52, 9.23, 11.2], [7.27, 0.43, 0.84], [10.08, 1.36, 2.52], [2.1, 6.67, 11.34], [4.59, 12.76, 12.59], [12.2, 3.12, 8.85], [9.08, 0.4, 5.27], [7.45, 12.14, 10.99], [1.88, 4.88, 8.6], [11.45, 3.99, 2.71], [6.09, 10.76, 8.05], [2.8, 2.35, 1.24], [5.11, 7.63, 12.04], [1.44, 3.37, 11.37], [12.36, 6.9, 2.88], [0.19, 7.6, 9.0], [5.43, 9.6, 3.68], [2.95, 4.95, 3.2], [2.0, 9.9, 8.68], [5.91, 10.3, 0.69], [6.36, 2.42, 6.31], [9.3, 2.6, 7.45], [8.31, 8.3, 12.23], [3.88, 0.22, 6.97], [8.81, 12.03, 7.89], [2.45, 7.22, 6.73], [2.53, 12.07, 4.41], [10.02, 7.25, 9.64], [12.91, 10.11, 3.14], [10.28, 11.39, 2.93], [3.91, 2.75, 8.27], [4.42, 2.44, 11.27], [4.02, 1.94, 4.24], [11.21, 5.39, 7.6], [10.97, 3.44, 12.44], [3.74, 12.16, 9.79], [9.43, 4.48, 10.14]]}}, "density": {"method": "The volume that VASP's r²SCAN gave after the learned potential's quench.", "known_error": "Against 31 measured amorphous metals it was 3% high on average, and its root-mean-square error in a change was 9%.", "g_per_cm3": 9.36}, "resistivity": {"method": "Calculated by the Kubo–Greenwood formula, in r²SCAN without spin, by our plane-wave PAW DFT code, at 500 eV on a shifted 3×3×3 mesh. The formula's delta function is broadened to a half-width of 0.1 eV at 1/e of its height. The conductivity is averaged over the axes. The structure is VASP's relaxed one, with no thermal motion, so the temperature enters only by the Fermi function. Spin–orbit coupling, localisation beyond the cell, and a real sample's impurities, voids and surfaces are left out.", "known_error": "It narrowly missed our bar on 93 measured amorphous metals with under 40% of Mn, Fe and Co. It was about 10% low on average, and the root-mean-square error of the logarithm was 26% (32% among films), against 53% for one constant. By a split made afterwards, the 71 that are based on transition metals give 21% against 28%, with 83% of clearly different pairs in the right order, where our bar is 85%. All ten that measure over 300 µΩ cm came out at 0.4 to 0.7 of that. Only one of the 93 held nitrogen, and none was a boride or phosphide of an early transition metal.", "cautions": ["Some of these results are doubtful; see the notes after them."], "at_300_k_microohm_cm": 144.0, "at_other_broadenings_microohm_cm": {"0.05 eV": 150.0, "0.2 eV": 140.0, "0.4 eV": 134.0}, "notes_on_the_results": {"cautions": ["In this cell, the program found no broadening at which the conductivity is level at 300 K.", "Among the checked alloys that were calculated at 100 to 200 µΩ cm, one constant did as well as this method (22%), so a small difference from another such alloy may not be real."]}}, "density_of_states": {"method": "Our sums over the same levels, in r²SCAN without spin, by our plane-wave PAW DFT code, each broadened by exp(−x²/s²) with s = 0.15 eV, and counting both spins.", "known_error": "It wasn't checked against measurements. A measured Sommerfeld coefficient is larger than the bare one, by the electrons' coupling to vibrations and spins.", "at_the_fermi_level_per_ev_and_atom": 1.1}, "run_times": ["r²SCAN ground state and Kubo–Greenwood sums in our DFT code (100 atoms): 504 s on 16 vCPUs (AMD EPYC)."]}